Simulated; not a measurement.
{"formula": "Nb3Se5Cl7", "space_group": "P2_1/m", "property": "surface energy and band edges", "of": {"face": "(1 0 0)", "termination": "2 Cl, with Se at 1.31 Å, Nb at 1.48 Å and Se2Cl at 2.32 Å beneath it as cut"}, "method": {"name": "r²SCAN+rVV10 on a slab, with HSE06 for the band edges that are marked so", "program": "dft", "known_error": "In our tests on ten faces, ionisation energies were on average 0.4 eV off in HSE06 and 0.8 in r²SCAN, and up to 1.1 and 1.7 too low (MgO), and seven faces' affinities 0.3 and 0.4 eV off on average, and up to 0.9 and 1.2; the surface energy is untested."}, "notes": ["Layers, chains or molecules can stay where they began, with forces under the limit, so the outer atoms' moves are unsure.", "The cut isn't flat, but goes round some atoms.", "The cut breaks no bond between nearest neighbours.", "The slab is bare and stoichiometric. A learned potential (PET-OMat) chose its cut, and r²SCAN+rVV10 relaxed it from the crystal's own positions, with its middle held. A reconstruction may have been missed.", "The remaining notes are on the crystal's structure and ground state.", "The gap in r²SCAN+rVV10 is typically 20 to 30% too narrow, by our tests."], "structure": {"cell": {"a": 7.62, "b": 12.661, "c": 8.093, "beta": 106.88}, "sites": [["Nb", "2e", 0.0958, 0.25, 0.018], ["Nb", "4f", 0.4769, 0.1096, 0.4405], ["Se", "2e", 0.0719, 0.25, 0.7322], ["Se", "4f", 0.2112, 0.5298, 0.3728], ["Se", "4f", 0.3131, 0.026, 0.6548], ["Cl", "2e", 0.2103, 0.25, 0.3713], ["Cl", "2e", 0.5547, 0.25, 0.6833], ["Cl", "2e", 0.6754, 0.25, 0.3525], ["Cl", "4f", 0.1078, 0.6171, 0.9613], ["Cl", "4f", 0.3526, 0.1169, 0.0984]], "relaxed_in": "r²SCAN+rVV10", "starting_structure": "a measured one from the Crystallography Open Database", "slab": {"atoms": 90, "thickness_A": 21.9, "surface_cell": {"a": 8.09, "b": 12.66, "gamma": 90.0}}}, "values": {"surface_energy_J_per_m2": 0.17, "ionisation_energy_eV": 6.04, "electron_affinity_eV": 4.79, "ionisation_energy_hse06_eV": 6.43, "electron_affinity_hse06_eV": 4.43, "gap_at_face_eV": 1.25, "tensile_surface_stress_averaged_over_directions_N_per_m": 0.2, "outer_atoms_move_out_from_slab_middle_A": {"Cl": 0.04}}, "ground_state": {"method": "r²SCAN+rVV10", "program": "dft", "energy_above_hull_meV_per_atom": 5, "magnetic_order": "none"}, "run_times": {"this_property": ["The learned potential PET-OMat, first guess at the structure, which DFT may not use (30 atoms): 19 s on 4 vCPUs (Intel Xeon).", "The learned potential PET-OMat, screening and relaxations of candidate slabs, 4 runs: from 2.3 min (at most 128 atoms, 1 face) to 7.5 min (at most 200 atoms, 1 face) on 16 vCPUs (Intel Xeon), summing to 20 min.", "r²SCAN+rVV10 relaxation in a fixed cell, 6 runs (cell with vacuum): from 29 s (60 atoms, 4 k-points, 6 steps) to 1.9 min (90 atoms, 6 k-points, 6 steps) on 16 vCPUs, summing to 6.2 min.", "r²SCAN+rVV10 single point, 12 runs: from 10 s (60 atoms, 2 k-points, cell with vacuum) to 55 s (90 atoms, 6 k-points, cell with vacuum) on 16 vCPUs, summing to 5.1 min.", "r²SCAN+rVV10 single point with band energies, 5 runs: from 13 s (30 atoms, 24 k-points, bands at 1 k-point) to 1.9 min (90 atoms, 6 k-points, bands at 14 k-points, cell with vacuum) on 16 vCPUs, summing to 5.5 min.", "HSE06 single point with band energies (30 atoms, 12 k-points, bands at 2 k-points): 28 s on 32 vCPUs (AMD EPYC).", "HSE06 single point, 3 runs (60 atoms, 2 k-points, cell with vacuum): 59 to 69 s each on 16 vCPUs (AMD EPYC), summing to 3.3 min.", "Together these used 11 vCPU-hours.", "These runs were for 3 cuts of its faces together."]}}